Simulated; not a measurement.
{"formula": "Ca3In2", "space_group": "P4_2/mnm", "property": "magnetic ground state among collinear orders", "method": {"name": "r²SCAN", "program": "dft", "known_error": "On metals with no moment on V to Ni or in an f shell in our tests, it told rightly whether a magnet has a net moment or is an antiferromagnet in 4 of 7, gave moments to 7 of 18 that have no magnetic order, and made weak magnets' moments several times too large. Its competing phases and elements may have used any of our builds. Put on one zero, their energies agreed within 0.13 meV per atom in nine of ten, but about one magnetic run in fifty ended in another state."}, "notes": ["The moments are spins alone, and a site's is that within a sphere whose radius is about 0.4 of its atom's shortest bond.", "A label such as Ca1 counts that element's sites, in the structure's order.", "The polarisation is averaged over about 0.1 eV."], "caution": "Some of these results are doubtful; see the notes after them.", "values": {"magnetic_order": "ferromagnetic", "kind_of_order_is_decided_in_this_method": false, "net_moment_μB_per_formula_unit": 0.43, "magnetisation_T": 0.032, "site_moments_μB": {"Ca1": 0.11, "Ca2": 0.03}, "spin_polarisation_at_fermi_level_percent": 35, "list_of_orders": [{"order": "parallel spins", "energy_meV_per_magnetic_atom": 0}, {"order": "no moments", "energy_meV_per_magnetic_atom": 33}]}, "structure": {"cell": {"a": 8.839, "c": 7.995}, "sites": [["Ca", "4d", 0, 0.5, 0.25], ["Ca", "4f", 0.1513, 0.1513, 0], ["Ca", "4g", 0.3033, 0.6967, 0], ["In", "8j", 0.3758, 0.3758, 0.2025]], "relaxed_in": "r²SCAN", "starting_structure": "a calculated one from the Alexandria database"}, "ground_state": {"method": "r²SCAN", "program": "dft", "energy_above_hull_meV_per_atom": 16}, "notes_on_the_results": {"notes": ["A rougher run with slight opposed spins ended close enough in energy to parallel spins that those may not be the lowest, so the kind of order isn't decided.", "By their coarse meshes of k-points, the list's energies can be several meV off.", "DFT often gives a metal weak moments that the real one lacks, so this one's may not be real.", "This is the lowest state found from seven collinear starts. The list's distances and energies, per magnetic atom, are from rougher runs with fewer k-points, on the structure relaxed from parallel spins. With the full k-points, and relaxed only where that promised a gain, the best other state lies 33 meV per magnetic atom higher. Most of the moment lies outside the spheres of the atoms that count as magnetic, so these energies aren't couplings between those atoms' spins. One rougher run, whose opposed spins are slight within the atomic spheres, ended 6.2 meV per magnetic atom above parallel spins, and isn't counted among the other states. So parallel spins may lead by less or not at all. The atoms that count as magnetic here are 1/3 of the Ca."]}}